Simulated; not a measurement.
{"formula": "Zn2SnSiP4", "space_group": "I-4", "property": "point defect", "of": {"defect": "P vacancy"}, "method": {"name": "DD-RSH-CAM supercell at one k-point, with the atoms held where r²SCAN left them after a search in PBEsol, and corrected for its size", "program": "VASP 6.6.1, with our DFT code for the band gap and the permittivities, and pydefect 0.10.1 for the correction", "known_error": "Seven anion vacancies' levels were 0.2 eV from measured ones on average."}, "notes": ["Charges from +3 to −1 were calculated, in a supercell of 48 atoms whose images lie 10.3 Å apart. There, at one mean-value k-point, away from Γ, VASP relaxed twelve defect structures with PBEsol, and then, with r²SCAN, the best at each charge that the defect held. A relaxation stops, often at its first step in the second functional, once it is predicted to gain under 4 meV more in the first or 8 meV in the second, and that gain is counted. One that runs out of steps may have up to 50 meV left. The size correction (after Kumagai and Oba) uses a static permittivity of 12.1.", "The remaining notes are on the crystal's structure and ground state.", "The gap in r²SCAN is typically 20 to 30% too narrow, by our tests."], "structure": {"cell": {"a": 5.512, "c": 10.9}, "sites": [["Zn", "2a", 0, 0, 0], ["Zn", "2c", 0, 0.5, 0.25], ["Sn", "2b", 0, 0, 0.5], ["Si", "2d", 0, 0.5, 0.75], ["P", "8g", 0.2284, 0.2482, 0.8667]], "relaxed_in": "r²SCAN", "starting_structure": "a calculated one from the Open Quantum Materials Database"}, "values": {"host_band_gap_eV": 2.03, "stable_charges": [1, 0, -1], "transition_levels": [{"charges": "+1/0", "above_valence_band_eV": 0.87, "below_conduction_band_eV": 1.16}, {"charges": "0/-1", "above_valence_band_eV": 1.31, "below_conduction_band_eV": 0.72}]}, "ground_state": {"method": "r²SCAN", "program": "our DFT code", "energy_above_hull_meV_per_atom": 9, "magnetic_order": "none"}, "notes_on_the_results": {"notes": ["VASP then ran DD-RSH-CAM on three of the defect's structures and on the perfect cell, with the atoms held. Those are the states that were stable in r²SCAN or might become so, and the hybrid hasn't tested any other charge. The valence-band top is the perfect cell's highest level, moved by r²SCAN's step from its k-point to the true top, and the gap of 2.0 eV is DD-RSH-CAM's by our DFT code. These values leave out spin–orbit coupling, which narrows the ground state's gap by 0.02 eV. DD-RSH-CAM's share of exact exchange falls from 100% at short range to 10% at long range, which is the inverse of the crystal's electronic permittivity, and is half way between at 0.4 Å.", "As the Fermi level rises through the gap, the defect's charge goes from +1 to 0, then −1. (+1/0) lies 0.87 eV above the valence-band top and 1.16 eV below the conduction-band bottom. (0/−1) lies 1.31 eV above the valence-band top and 0.72 eV below the conduction-band bottom.", "Counting from the valence-band top, the study from r²SCAN's energies, in HSE06's gap of 1.9 eV, has (+1/0) at 0.86 eV; (0/−1) at 1.36 eV. That puts (+1/0) 1.09 eV and (0/−1) 0.59 eV below HSE06's conduction-band bottom.", "At a charge of +1, its nearest Si (at first 2.26 Å away) moves about 0.15 Å outwards, its 2 nearest Zn (at first 2.36 to 2.39 Å away) move about 0.35 Å outwards, and its nearest Sn (at first 2.51 Å away) moves about 0.5 Å inwards. At a charge of 0, with one unpaired electron and 48% of the atoms' spin on one Si and one Sn, its nearest Si (at first 2.26 Å away) moves by under 0.05 Å on average, its 2 nearest Zn (at first 2.36 to 2.39 Å away) move about 0.35 Å outwards, and its nearest Sn (at first 2.51 Å away) moves about 0.5 Å inwards. At a charge of −1, its nearest Si (at first 2.26 Å away) moves about 0.2 Å inwards, its 2 nearest Zn (at first 2.36 to 2.39 Å away) move by 0.1 to 0.3 Å outwards, and its nearest Sn (at first 2.51 Å away) moves about 0.5 Å inwards."]}, "run_times": {"this_property": ["Our DFT code, r²SCAN DFPT permittivity and Born charges with their ground state (8 atoms, 5×5×5 k-mesh, further k-points of its own for the field's response): 38 s on 4 vCPUs (AMD EPYC 9R45).", "Our DFT code, RPA@r²SCAN dielectric matrix at one q-point with its ground state (8 atoms, 4 k-points, 691 empty bands, 150 eV screening cutoff): 9 s on 16 vCPUs (AMD EPYC).", "Our DFT code, DD-RSH-CAM single point (8 atoms, 5×5×5 k-mesh): 33 s on 16 vCPUs (AMD EPYC).", "Our DFT code, DD-RSH-CAM's screened stand-in single point with band energies (8 atoms, 5×5×5 k-mesh, bands at 6 k-points): 66 s on 16 vCPUs (AMD EPYC).", "Our DFT code, r²SCAN single point (8 atoms, 4×4×4 k-mesh): 6 s on 4 vCPUs (Intel Xeon 6975P-C).", "Our DFT code, HSE06 single point with band energies (8 atoms, 5×5×5 k-mesh, bands at 6 k-points): 51 s on 16 vCPUs (AMD EPYC).", "Our DFT code, r²SCAN single point with band energies (8 atoms, 128 k-points, bands at 4 k-points): 5 s on 4 vCPUs (Intel Xeon 6975P-C).", "Our DFT code, r²SCAN DFPT Γ-point phonons, permittivity and Born charges with their ground state (8 atoms, 5×5×5 k-mesh, further k-points of its own for the field's response): 18 s on 16 vCPUs (AMD EPYC).", "pydefect, finite-size charge corrections, 13 runs: 2 to 3 s each on 4 vCPUs (Intel Xeon), summing to 30 s.", "Its runs, timed or not, include those on the perfect crystal, and the semilocal search for the defect's structures."]}}